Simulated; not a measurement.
{"formula": "FePd2Se2", "space_group": "Ibam", "property": "core-level shift in X-ray photoemission", "of": {"line": "Se 3d", "reference": "2H-NbSe₂, in space group 194"}, "method": {"name": "r²SCAN without spin–orbit coupling, with a core electron lifted to the Fermi level on one atom in a supercell of 80 atoms, and the valence electrons relaxed (ΔSCF). Our own script subtracts the reference crystal's result", "program": "VASP 6.6.1", "known_error": "Our only tests on magnets were ten lines of Fe, Co, Ni, NiO, Co₃Sn₂S₂, CuBi₂O₄ and VN (to which r²SCAN gives moments), of which divalent Cu's lay 1.5 eV below the measured one, and the others from 0.7 below to 0.4 above, while in ionic oxides without moments most lines were about 1 eV too high."}, "notes": ["The spins were started in the crystal's antiferromagnetic order. The reference, 2H-NbSe₂, is calculated with no moments allowed, so any shift includes what the moments themselves do.", "A positive shift is a higher binding energy than the reference's. The initial-state part is from the level's depth in the ground state, and the screening part is positive where the hole is screened less well than in the reference. Satellites, vibrations and surfaces are left out.", "The level's depth is from the crystal's own cell, and the screening part from two runs of the supercell with the same settings, with the hole and without. There the hole's atom is a species of its own, and the others may have softer PAW files.", "The reference was calculated at its measured structure.", "The remaining notes are on the crystal's structure and ground state.", "r²SCAN can give a metal moments that are too large, or that the real one lacks, and can choose the wrong order."], "caution": "The crystal's structure or ground state is in some doubt; see the notes after the results.", "values": {"binding_energy_from_the_fermi_level_eV": 54.42, "binding_energy_shift_eV": 1.32, "initial_state_part_eV": 1.53, "screening_part_eV": -0.22, "counted_from": "the Fermi level", "reference_counted_from": "the Fermi level"}, "structure": {"cell": {"a": 6.147, "b": 10.888, "c": 4.985}, "sites": [["Fe", "4a", 0, 0, 0.25], ["Pd", "8j", 0.1249, 0.3907, 0], ["Se", "8j", 0.2185, 0.1453, 0]], "relaxed_in": "r²SCAN", "starting_structure": "a calculated one from the Materials Project"}, "ground_state": {"method": "r²SCAN", "program": "our DFT code", "energy_above_hull_meV_per_atom": 90, "magnetic_order": "antiferromagnetic"}, "notes_on_the_results": {"notes": ["The remaining notes are on the crystal's structure and ground state.", "In its magnetic order, a distortion strains the crystal by up to 0.5% and shifts atoms by up to 0.06 Å, which is averaged out in the structure that is given."]}, "run_times": {"this_property": ["VASP, r²SCAN ground state with its core levels, 2 runs: 56 s (6 atoms, 784 k-points) and 2.7 h (20 atoms, 320 k-points, spin-polarised) on 16 vCPUs (AMD EPYC).", "VASP, r²SCAN ΔSCF core-level binding energy from a ground state and a core-hole run, 2 runs: 11 min (54 atoms, 3×3×3 k-mesh) and 93 min (80 atoms, 24 k-points, spin-polarised) on 16 vCPUs (AMD EPYC).", "Together these used 72 vCPU-hours.", "Its runs, timed or not, include those on its reference."]}}